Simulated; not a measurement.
{"formula": "Sc3InS6", "space_group": "R3", "property": "point defect", "of": {"defect": "Sc on In's site"}, "method": {"name": "r²SCAN supercell at one k-point, searched from several starting structures in PBEsol, corrected for its size, and set against HSE06's band edges", "program": "VASP 6.6.1, with our DFT code for the band edges and the permittivity, and pydefect 0.10.1 for the correction"}, "notes": ["Charges from +2 to −2 were calculated, in a supercell of 50 atoms whose images lie 9.5 Å apart. There, at one mean-value k-point, away from Γ, VASP relaxed 17 defect structures with PBEsol, and then, with r²SCAN, the best at each charge that the defect held. A relaxation stops, often at its first step in the second functional, once it is predicted to gain under 4 meV more in the first or 8 meV in the second, and that gain is counted. One that runs out of steps may have up to 50 meV left. The size correction (after Kumagai and Oba) uses a static permittivity of 20 to 23 by axis.", "Where Sc has a partly filled d or f shell, its levels are less sure, since r²SCAN misplaces such a shell.", "The remaining notes are on the crystal's structure and ground state.", "The gap in r²SCAN is typically 20 to 30% too narrow, by our tests."], "caution": "Some of these results are doubtful; see the notes after them.", "structure": {"cell": {"a": 6.495, "c": 17.626}, "sites": [["Sc", "3a", 0, 0, 0], ["Sc", "3a", 0, 0, 0.1958], ["Sc", "3a", 0, 0, 0.5049], ["In", "3a", 0, 0, 0.7017], ["S", "9b", 0.0015, 0.69, 0.5972], ["S", "9b", 0.0107, 0.3102, 0.0975]], "relaxed_in": "r²SCAN", "starting_structure": "a calculated one from the Alexandria database"}, "values": {"host_band_gap_eV": 2.4, "stable_charges": [2, 0], "further_charges_may_be_stable": true, "transition_levels": [{"charges": "+2/0", "above_valence_band_eV": 0.1, "below_conduction_band_eV": 2.31}], "formation_energy_with_fermi_level_at_valence_band_top_eV": {"+2": -0.29, "0": -0.1}, "formation_energy_with_fermi_level_in_mid_gap_eV": -0.1, "growth_for_these_energies": {"favours_the_defect": "most", "chemical_potentials_from_elements_at_0_K_eV": {"Sc": -3.95, "In": -0.38}, "in_equilibrium_with": ["the phases into which the crystal would decompose, in its place", "solid In₂S₃ from the Materials Project", "solid Sc₂S₃ from the Materials Project"]}}, "ground_state": {"method": "r²SCAN", "program": "our DFT code", "energy_above_hull_meV_per_atom": 45, "magnetic_order": "none"}, "notes_on_the_results": {"notes": ["Aligned by the mean electrostatic potential, HSE06's valence-band top lies 0.33 eV below r²SCAN's, and its conduction-band bottom 0.28 eV above r²SCAN's, whose gap is 1.80 eV with the supercell's settings. Unless it is said below, a deep level stays put while those edges move, so its depth changes by that edge's shift.", "The level (+2/0) is where those two charges cross, but the charge +1 may be stable between them, since its electron might trap itself in so polar a crystal, and no distortion that would trap it was calculated. The charge of 0 may not be stable at all, since the state at a charge of +1 may lie lower.", "At a charge of 0, it has 6 S at 2.57 to 2.65 Å, where In had 6 S at 2.56 to 2.73 Å. At a charge of +2, it has 6 S at 2.45 to 2.71 Å, where In had 6 S at 2.56 to 2.73 Å, and lies 0.4 Å off the site, and one S atom has moved 1.0 Å off its site, and two S have formed a bond of 2.10 Å.", "These energies put the crystal 45 meV per atom above its competing phases of other formulas, so it is taken as level with them, which narrows the chemical potentials' range or fixes them.", "These further numbers aren't settled. With a calculated band mass of 0.79 free-electron masses, a hydrogen-like model would bind the electron at a charge of +1 by roughly 0.1 eV.", "With the Fermi level less than 0.14 eV above the valence-band top its energy is below zero, so it would form until it had pushed the Fermi level back. When neutral it costs about nothing, so it mixes freely with the host.", "The level (+2/0) lies inside r²SCAN's own valence band, and would leave the gap if it moved with that edge to HSE06's. The level (+2/0) lies so near the valence-band top that the charge +2 may not be stable. An electron that might trap itself beside it wasn't sought. This Sc has no valence electron left to give once the defect's charge is 0, so at +2 the further holes are on the host's atoms. Only the nearest neighbours are listed, so longer bonds may be left out. HSE06 often makes so wide a gap too narrow, by a few tenths of an eV or, in the widest, by over 2 eV, so levels may lie further from one edge or both than is given, and one just inside the true gap may be missed. The edges' error also passes into the formation energies of charged states, and of those with a shallow or localised carrier."], "on_the_method": {"known_error": "This sort of defect wasn't checked systematically, but donors' levels deeper than 0.1 eV were 0.4 eV from measured ones on average, and anion vacancies' 0.6 eV; formation energies were 0.5 eV off for Schottky and Frenkel pairs, nearly all in halides, and a like calculation of neutral oxygen vacancies was 0.8 eV off."}}, "run_times": {"this_property": ["Our DFT code, r²SCAN single point (10 atoms, 50 k-points): 7 s on 4 vCPUs (Intel Xeon 6975P-C).", "Our DFT code, HSE06 single point with band energies (10 atoms, 50 k-points, bands at 2 k-points): 57 s on 16 vCPUs (AMD EPYC).", "Our DFT code, r²SCAN single point with band energies (10 atoms, 98 k-points, bands at 4 k-points): 12 s on 4 vCPUs (Intel Xeon Platinum 8259CL).", "Our DFT code, r²SCAN DFPT Γ-point phonons, permittivity and Born charges with their ground state (10 atoms, 81 k-points, further k-points of its own for the field's response): 5 s on one H100 GPU.", "pydefect, finite-size charge corrections, 18 runs: 2 to 3 s each on 4 vCPUs (AMD EPYC), summing to 41 s.", "Its runs, timed or not, include those on the perfect crystal, and any on an element, but not those behind its hull of competing phases."]}}